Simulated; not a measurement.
{"formula": "Nd2As4O9", "space_group": "P-1", "property": "band gap under pressure", "method": {"name": "r²SCAN, from cells of slightly less and more volume with the shape and atoms relaxed, at 0 K", "program": "our DFT code", "known_error": "In our tests of r²SCAN on nine mostly stiff crystals without moments, the gap's dE/d ln V was on average 1.0 eV from the measured one and its dE/dP 7 meV per GPa, though a soft crystal's error per GPa can be many times that; none of those tests used our PAW files with 4f in the core."}, "notes": ["With 4f held in the core, the band edges are those of the other electrons, and the real crystal may have a 4f level between them.", "The remaining notes are on the crystal's structure and ground state.", "Nd is calculated as trivalent, with its 4f electrons held in the core, so their moment and levels are left out. Its PAW file is pslibrary's, regenerated with an added f projector that was set by agreement with VASP.", "The gap in r²SCAN is usually too narrow, but the 4f levels that are left out, above all Pr's and Tb's, can really lie inside a wide gap, and make the real one narrower still."], "caution": "Some of these results are doubtful; see the notes after them.", "values": {"gap_slope_with_pressure_meV_per_GPa": -7.9, "gap_slope_with_log_volume_eV": 0.22, "least_direct_gap_slope_with_log_volume_eV": 1.73, "hydrostatic_bulk_modulus_GPa": 27.8}, "structure": {"cell": {"a": 6.911, "b": 7.686, "c": 9.709, "alpha": 96.06, "beta": 104.14, "gamma": 104.46}, "sites": [["Nd", "2i", 0.2198, 0.0321, 0.4054], ["Nd", "2i", 0.2485, 0.5574, 0.3809], ["As", "2i", 0.1774, 0.2767, 0.0644], ["As", "2i", 0.2515, 0.4208, 0.7123], ["As", "2i", 0.3077, 0.8482, 0.7049], ["As", "2i", 0.3179, 0.7394, 0.0827], ["O", "2i", 0.0034, 0.2761, 0.6709], ["O", "2i", 0.1013, 0.8157, 0.9932], ["O", "2i", 0.1281, 0.9554, 0.6274], ["O", "2i", 0.1388, 0.6032, 0.6423], ["O", "2i", 0.1794, 0.516, 0.1152], ["O", "2i", 0.2219, 0.2512, 0.2438], ["O", "2i", 0.3436, 0.3691, 0.5616], ["O", "2i", 0.3621, 0.8358, 0.2602], ["O", "2i", 0.409, 0.8336, 0.5532]], "relaxed_in": "r²SCAN", "starting_structure": "a calculated one from the Materials Project"}, "ground_state": {"method": "r²SCAN", "program": "our DFT code", "energy_above_hull_meV_per_atom": 1, "band_gap_eV": 3.75, "magnetic_order_without_4f_moments": "none"}, "notes_on_the_results": {"notes": ["With 2% less and more volume (steps of 0.02 in ln V), and the shape and atoms relaxed, the pressure changes by +0.60 and −0.52 GPa, which is a bulk modulus of 27.8 GPa. Each 1% of volume changes a by 0.15%, b by 0.16% and c by 0.73%, and the angles too.", "The r²SCAN gap changes by −8 meV when squeezed and by +1 meV when stretched, so dE/d ln V is 0.22 eV and dE/dP is −7.9 meV per GPa. The two sides differ, so that slope is rough.", "The least direct gap changes by −36 meV when squeezed and by +33 meV when stretched, so its dE/d ln V is 1.73 eV and its dE/dP is −62.0 meV per GPa.", "A slope of under 1 eV in the volume is within the method's error, so even its sign is unsure."]}, "run_times": {"this_property": ["Our DFT code, r²SCAN relaxation in a fixed cell, 11 runs (30 atoms, 96 k-points): from 54 s (4 steps) to 2.4 min (9 steps) on 16 vCPUs, summing to 17 min.", "Our DFT code, r²SCAN single point with band energies, 3 runs (30 atoms, 24 k-points, bands at 55 k-points): 17 to 32 s each on 16 vCPUs, summing to 69 s.", "Together these used 4.8 vCPU-hours."]}}